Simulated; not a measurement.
{"series": "Ions by the loss of thf from MCp(thf), in the gas", "what_changes": "the central atom, M", "about": "These values are gathered from the members' own records, and the series may have further members that aren't given here. A pair of members is compared in the methods that have both. The methods disagree on it if two put it in opposite orders, each by more than any stated margin, and it's otherwise too close to tell if one is within that margin. Signs are counted likewise. A percentage is null where the mean size is within the margin. Agreement between methods doesn't show that they're right.", "quantities": [{"quantity": "the threshold at 0 K of dissociative ionisation, in eV", "methods_and_checks": ["A threshold is the least energy that an electron has to bring for the parts at rest, with no barrier or resonance calculated, and a negative one means that the step gives out energy. Single points in PySCF, in a triple-zeta basis with diffuse functions (quadruple zeta for CCSD(T)), on ωB97X-D3(BJ) structures, with a shared spin–orbit shift and, unless the value is vertical, zero-point energy. A member may never have been made. Each ion has the lowest form that any start reached. Other isomers weren't searched for, and may lie lower. The check that follows covers only the members that are marked as within it. On 16 measured thresholds of dissociative ionisation (of halomethanes, three hydrides and three carbonyls), ωB97M-V is off by a mean of 0.25 eV (2.1%), which passes the limit of 3% that was set beforehand, as do its trends."], "members": [{"member": "e⁻ + CoCp(thf) → CoCp⁺ + THF + 2 e⁻", "ωB97M-V": 7.79, "PBE0-D3(BJ)": 7.68, "r²SCAN-D4": 7.94, "B2GP-PLYP-D3(BJ)": 8.23}, {"member": "e⁻ + RhCp(thf) → RhCp⁺ + THF + 2 e⁻", "ωB97M-V": 7.32, "PBE0-D3(BJ)": 7.27, "r²SCAN-D4": 7.38, "B2GP-PLYP-D3(BJ)": 7.27}, {"member": "e⁻ + IrCp(thf) → IrCp⁺ + THF + 2 e⁻", "note": "The methods disagree on the spin of IrCp(thf): the singlet is lower in B2GP-PLYP-D3(BJ), by up to 0.04 eV. The relaxed IrCp(thf) is taken as the triplet in every method.", "ωB97M-V": 7.61, "PBE0-D3(BJ)": 7.62, "r²SCAN-D4": 7.83, "B2GP-PLYP-D3(BJ)": 7.66}, {"member": "e⁻ + CuCp(thf) → CuCp⁺ + THF + 2 e⁻", "ωB97M-V": 8.56, "PBE0-D3(BJ)": 8.52, "r²SCAN-D4": 8.65, "B2GP-PLYP-D3(BJ)": 8.78}], "agreement": {"margin": 0.05, "all methods": {"on_each_member's_sign": {"agree": 4, "disagree": 0}, "on_each_pair's_order": {"agree": 6, "disagree": 0}}, "PBE0-D3(BJ) against ωB97M-V": {"on_each_member's_sign": {"agree": 4, "disagree": 0}, "on_each_pair's_order": {"agree": 6, "disagree": 0}, "mean_difference": -0.0475, "mean_absolute_difference_as_percent_of_the_mean_size": 0.7, "mean_absolute_difference_in_changes_between_members_as_percent_of_their_mean_size": 9.5}, "r²SCAN-D4 against ωB97M-V": {"on_each_member's_sign": {"agree": 4, "disagree": 0}, "on_each_pair's_order": {"agree": 6, "disagree": 0}, "mean_difference": 0.13, "mean_absolute_difference_as_percent_of_the_mean_size": 1.7, "mean_absolute_difference_in_changes_between_members_as_percent_of_their_mean_size": 13.8}, "B2GP-PLYP-D3(BJ) against ωB97M-V": {"on_each_member's_sign": {"agree": 4, "disagree": 0}, "on_each_pair's_order": {"agree": 6, "disagree": 0}, "mean_difference": 0.165, "mean_absolute_difference_as_percent_of_the_mean_size": 2.4, "mean_absolute_difference_in_changes_between_members_as_percent_of_their_mean_size": 42.1}}}, {"quantity": "the threshold at 0 K of dissociative attachment, with the electron on what remains, in eV", "methods_and_checks": ["A threshold is the least energy that an electron has to bring for the parts at rest, with no barrier or resonance calculated, and a negative one means that the step gives out energy. Single points in PySCF, in a triple-zeta basis with diffuse functions (quadruple zeta for CCSD(T)), on ωB97X-D3(BJ) structures, with a shared spin–orbit shift and, unless the value is vertical, zero-point energy. A member may never have been made. Each ion has the lowest form that any start reached. Other isomers weren't searched for, and may lie lower. Thresholds of attachment aren't checked against measurements."], "members": [{"member": "e⁻ + CoCp(thf) → CoCp⁻ + THF", "note": "CoCp⁻ keeps 1 imaginary mode, of up to 175i cm⁻¹, which pushing the atoms that way didn't remove.", "ωB97M-V": 0.4, "PBE0-D3(BJ)": 0.24, "r²SCAN-D4": 0.22, "B2GP-PLYP-D3(BJ)": 0.39}, {"member": "e⁻ + RhCp(thf) → RhCp⁻ + THF", "ωB97M-V": 0.25, "PBE0-D3(BJ)": 0.1, "r²SCAN-D4": 0.12, "B2GP-PLYP-D3(BJ)": 0.22}, {"member": "e⁻ + IrCp(thf) → IrCp⁻ + THF", "note": "The methods disagree on the spin of IrCp(thf): the singlet is lower in B2GP-PLYP-D3(BJ), by up to 0.04 eV. The relaxed IrCp(thf) is taken as the triplet in every method.", "ωB97M-V": 0.13, "PBE0-D3(BJ)": 0.07, "r²SCAN-D4": 0.03, "B2GP-PLYP-D3(BJ)": 0.18}, {"member": "e⁻ + CuCp(thf) → CuCp⁻ + THF", "note": "CuCp⁻ keeps 1 imaginary mode, of up to 67i cm⁻¹, which pushing the atoms that way didn't remove.", "ωB97M-V": 0.33, "PBE0-D3(BJ)": 0.21, "r²SCAN-D4": 0.25, "B2GP-PLYP-D3(BJ)": 0.39}], "agreement": {"margin": 0.05, "all methods": {"on_each_member's_sign": {"agree": 3, "disagree": 0, "too_close_to_tell": 1}, "on_each_pair's_order": {"agree": 4, "disagree": 0, "too_close_to_tell": 2}}, "PBE0-D3(BJ) against ωB97M-V": {"on_each_member's_sign": {"agree": 4, "disagree": 0}, "on_each_pair's_order": {"agree": 4, "disagree": 0, "too_close_to_tell": 2}, "mean_difference": -0.123, "mean_absolute_difference_as_percent_of_the_mean_size": 44.1, "mean_absolute_difference_in_changes_between_members_as_percent_of_their_mean_size": 37.1}, "r²SCAN-D4 against ωB97M-V": {"on_each_member's_sign": {"agree": 3, "disagree": 0, "too_close_to_tell": 1}, "on_each_pair's_order": {"agree": 5, "disagree": 0, "too_close_to_tell": 1}, "mean_difference": -0.123, "mean_absolute_difference_as_percent_of_the_mean_size": 44.1, "mean_absolute_difference_in_changes_between_members_as_percent_of_their_mean_size": 37.1}, "B2GP-PLYP-D3(BJ) against ωB97M-V": {"on_each_member's_sign": {"agree": 4, "disagree": 0}, "on_each_pair's_order": {"agree": 4, "disagree": 0, "too_close_to_tell": 2}, "mean_difference": 0.0175, "mean_absolute_difference_as_percent_of_the_mean_size": 13.5, "mean_absolute_difference_in_changes_between_members_as_percent_of_their_mean_size": 37.1}}}]}